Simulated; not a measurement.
{"formula": "CaYCuS3", "space_group": "Cmcm", "property": "Seebeck coefficient against doping and temperature", "of": {"carriers": "electrons"}, "method": {"name": "Boltzmann equation at a constant relaxation time, on r²SCAN's bands with spin–orbit coupling", "program": "The DFT code and BoltzTraP2 26.3.1", "known_error": "In our only tests with gaps over 1 eV in r²SCAN, on three oxides and TiCoSb, whose gaps reach 2.2 eV, it fell short of all 14 measured coefficients, typically by a third. Our checks add no k-points between the lines that a note describes, so a value can occasionally be off by several times what they show, above all where many bands cross near an edge, as in a supercell."}, "notes": ["Each mass is that of one parabolic band with as many electrons and the same conductivity or Seebeck coefficient.", "The values without an axis are for grains of all orientations side by side.", "While one sign of carrier conducts, the coefficient depends on how the relaxation time changes with energy, and not on its length. The second set of values has scattering in proportion to the density of states, which in doped crystals missed measurements by more, nearly always falling short, and sometimes had the wrong sign.", "The highest power factor is sought among the dopings of 10¹⁷ to 10²¹ per cm³ that give the coefficient the carriers' own sign, and leave the Fermi level within 0.5 eV of the gap.", "Doping only moves the Fermi level in the static crystal's bands, which is crude at 10²¹ per cm³. Phonon drag and polarons are left out, and whether the crystal can be so doped or so heated isn't calculated.", "The remaining notes are on the crystal's structure and ground state.", "r²SCAN puts Cu's and Ag's filled d levels too high, so such a compound's gap is typically 0.6 to 1.1 eV too narrow, and can close."], "structure": {"cell": {"a": 3.844, "b": 12.569, "c": 10.254}, "sites": [["Ca", "4c", 0, 0.246, 0.25], ["Y", "4a", 0, 0, 0], ["Cu", "4c", 0, 0.5231, 0.25], ["S", "4c", 0, 0.9144, 0.25], ["S", "8f", 0, 0.3599, 0.5764]], "relaxed_in": "r²SCAN", "starting_structure": "a calculated one, made by putting other elements into a structure from the Materials Project or the Crystallography Open Database and relaxing it with the learned potential PET-OMat"}, "values": {"net_doping_per_cm3": [1e+18, 1e+19, 1e+20, 1e+21], "seebeck_coefficient_microvolt_per_K": {"300 K": [-479, -283, -110, -28], "600 K": [-566, -369, -181, -54], "900 K": [-618, -421, -228, -78]}, "seebeck_coefficient_with_scattering_by_density_of_states_microvolt_per_K": {"300 K": [-440, -246, -82, -8], "600 K": [-523, -326, -141, -23], "900 K": [-571, -373, -182, -41]}, "seebeck_coefficient_by_axis_microvolt_per_K": {"a": {"300 K": [-478, -282, -110, -31], "600 K": [-566, -369, -182, -61], "900 K": [-622, -424, -233, -88]}, "b": {"300 K": [-489, -293, -116, -16], "600 K": [-572, -374, -183, -34], "900 K": [-615, -418, -222, -51]}, "c": {"300 K": [-474, -279, -106, null], "600 K": [-561, -363, -176, null], "900 K": [-611, -414, -222, null]}}, "conductivity_over_relaxation_time_1e18_per_ohm_m_s": {"300 K": [0.038, 0.38, 3.8, 34], "600 K": [0.037, 0.37, 3.7, 34], "900 K": [0.037, 0.37, 3.7, 33]}, "conductivity_over_relaxation_time_by_axis_1e18_per_ohm_m_s": {"a": {"300 K": [0.069, 0.69, 6.9, 66], "600 K": [0.069, 0.69, 6.8, 66], "900 K": [0.068, 0.68, 6.8, 66]}, "b": {"300 K": [0.02, 0.2, 2.2, 18], "600 K": [0.021, 0.22, 2.2, 17], "900 K": [0.021, 0.21, 2.1, 16]}, "c": {"300 K": [0.023, 0.23, 2.3, null], "600 K": [0.022, 0.22, 2.2, null], "900 K": [0.021, 0.21, 2.1, null]}}, "undoped_seebeck_coefficient_microvolt_per_K": {"900 K": -380}, "undoped_seebeck_coefficient_with_scattering_by_density_of_states_microvolt_per_K": {"900 K": -794}, "undoped_seebeck_coefficient_by_axis_microvolt_per_K": {"a": {"900 K": -470}, "b": {"900 K": -412}, "c": {"900 K": null}}, "undoped_conductivity_over_relaxation_time_1e18_per_ohm_m_s": {"900 K": 0.00063}, "undoped_conductivity_over_relaxation_time_by_axis_1e18_per_ohm_m_s": {"a": {"900 K": 0.0011}, "b": {"900 K": 0.00036}, "c": {"900 K": 0.00044}}, "undoped_carriers_of_each_sign_per_cm3": {"900 K": 1.2e+16}, "fermi_level_above_the_conduction_band_bottom_eV": {"300 K": [-0.08, -0.02, 0.08, 0.39], "600 K": [-0.21, -0.09, 0.06, 0.38], "900 K": [-0.37, -0.19, 0.02, 0.37]}, "conductivity_mass_in_electron_masses": {"300 K": [0.75, 0.75, 0.75, 0.82], "600 K": [0.75, 0.75, 0.75, 0.83], "900 K": [0.76, 0.76, 0.77, 0.85]}, "seebeck_mass_in_electron_masses": {"300 K": [0.89, 0.89, 0.87, 0.92], "600 K": [0.88, 0.88, 0.87, 0.91], "900 K": [0.88, 0.88, 0.88, 0.9]}, "highest_power_factor_over_relaxation_time_1e10_W_per_m_K2_s": {"300 K": 4.7, "600 K": 13, "900 K": 23}, "doping_at_that_power_factor_per_cm3": {"300 K": 7e+19, "600 K": 2e+20, "900 K": 4e+20}, "seebeck_coefficient_at_that_power_factor_microvolt_per_K": {"300 K": -135, "600 K": -135, "900 K": -136}, "gap_of_these_bands_eV": 1.53}, "ground_state": {"method": "r²SCAN", "program": "dft", "energy_above_hull_meV_per_atom": 0, "magnetic_order": "none"}, "notes_on_the_results": {"notes": ["The bands have a gap of 1.53 eV, against a gap of 1.53 eV without spin–orbit coupling.", "Within 0.3 eV of their bottom, the conduction bands have minima at the zone-boundary point k = (0, 1, 0) (one valley). Here k is in the reciprocal axes of the conventional cell. Valleys with a barrier of under 15 meV between them count as one. Where two bands cross, the interpolation can make the crossing look like a valley.", "The sums count the calculated bands' states within 1.2 eV of the band edges, with BoltzTraP2's limit on the Fermi function's argument (fd._FD_XMAX) set to 60. For the second set, our script finds the mean squared velocity at each energy in bins of 0.005 meV, on up to eight randomly shifted k-meshes.", "BoltzTraP2 interpolated the bands from 216 k-points that symmetry leaves distinct, and misses further points near the edges by about 1 meV. The crystal's lattice planes lie up to 10.3 Å apart, so each k-point near a band edge was put on a line of 12 across the zone, at right angles to those planes. As a check, the sums were repeated with lines of half as many, and with a Fourier series that is smoother from one line to the next, each time with other random shifts. That changes the given tables of Seebeck coefficients and conductivities by 5% or less, with a coefficient's size taken as at least 86 μV/K and at most 500. Any that it changes by over 5%, or doesn't give, is null, as is an axis's coefficient wherever its conductivity is. So is any mass or power factor that rests on one, or itself changes by over 10%, or whose best doping isn't settled.", "The undoped values hang on the gap, and the coefficient above all on the assumption that electrons and holes have the same relaxation time. At 900 K they hold only for a perfect crystal, since a real one's defects can outnumber so few carriers. At 300 and 600 K so few carriers cross the gap that they aren't given."]}, "run_times": {"this_property": ["r²SCAN+SOC single point with band energies, 3 runs (12 atoms, 48 k-points): from 10 s (bands at 4 k-points) to 25 s (bands at 69 k-points) on 16 vCPUs (AMD EPYC), summing to 56 s.", "r²SCAN+SOC single point with band energies (12 atoms, 48 k-points, bands at 145 k-points): 44 s on 16 vCPUs (Intel Xeon).", "BoltzTraP2, band interpolation and Boltzmann transport, 3 runs (12 atoms, 9 bands): from 7 s (126 irreducible k-points) to 9 s (216 irreducible k-points) on 4 vCPUs (AMD EPYC), summing to 24 s.", "BoltzTraP2, band interpolation and search for valleys (12 atoms, 9 bands, 77 irreducible k-points): 3 s on 4 vCPUs (AMD EPYC).", "Together these used 28 vCPU-minutes."]}}